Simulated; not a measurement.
{"formula": "CuTe2", "space_group": "Pa-3", "property": "band gap", "method": {"name": "HSE06, without phonons or spin–orbit coupling", "program": "dft", "known_error": "In our tests HSE06 closed several narrow gaps, of up to 0.3 eV, and an optical one of 0.75 eV. A zero can also be false where the real crystal has a lower symmetry."}, "notes": ["The calculation keeps the crystal's symmetry, so it could miss a gap that needs orbitals or charges to order, or atoms to pair.", "The remaining notes are on the crystal's structure and ground state.", "A real form can lie above another if it is made at high pressure or temperature. DFT can also misrank two forms, as r²SCAN puts rutile above anatase, and hcp Co above bcc."], "caution": "The crystal's structure or ground state is in some doubt; see the notes after the results.", "values": {"band_gap_eV": 0.0, "band_gap_with_spin_orbit_eV": null}, "measured": ["Measured: band gap 0 eV (a metal, no gap)."], "structure": {"cell": {"a": 6.638}, "sites": [["Cu", "4a", 0, 0, 0], ["Te", "8c", 0.3792, 0.3792, 0.3792]], "relaxed_in": "r²SCAN", "starting_structure": "a calculated one from the Materials Project"}, "ground_state": {"method": "r²SCAN", "program": "dft", "energy_above_hull_meV_per_atom": 56, "band_gap_eV": 0.0, "band_gap_with_spin_orbit_eV": 0.0, "magnetic_order": "none"}, "notes_on_the_results": {"notes": ["HSE06 with spin–orbit coupling wasn't run, since so plain a metal would have no gap with it either.", "The remaining notes are on the crystal's structure and ground state.", "Another structure of this formula, one built by analogy with a form of AuTe₂, in space group P2/c, lies 20 meV per atom below the crystal."]}, "run_times": {"this_property": ["HSE06 single point with band energies (12 atoms, 54 k-points, bands at 4 k-points): 91 s on 16 vCPUs (AMD EPYC).", "HSE06 single point (12 atoms, 54 k-points): 35 s on 16 vCPUs (AMD EPYC).", "Together these used 34 vCPU-minutes."]}}